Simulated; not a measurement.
{"step": "CC(O)CHCO* → CHC(C)O* + CO*", "face": "Rh(211)", "about": "Part of a network of reactions for the thermal atomic layer deposition of Rh on itself. The slab was cut from the crystal at rev-vdW-DF2's lattice (a = 3.811 Å), and is 8.4 Å thick, with its lowest 50% of atoms held. It has (111) terraces three atoms wide, between (100) steps. In rev-vdW-DF2's tests of this slab with Cl, CO and an adatom, a finer k-mesh than the energies' moved an energy of adsorption by up to 0.02 eV (1.3%), a wider cell (where the site was the same) by 0.006 eV (0.4%), and more held layers by 0.03 eV (1.7%), where the percentages are of those energies' mean size. The clean slab has no moment in rev-vdW-DF2, but r²SCAN+rVV10 has a magnetic state that is 2 meV an atom lower, which isn't used.", "method": "Plane-wave PAW DFT in our DFT code. rev-vdW-DF2 made the structures and vibrations, from starts that learned potentials proposed, and r²SCAN+rVV10, optB88-vdW and RPBE are single points on those structures. optB88-vdW is close kin to rev-vdW-DF2, so their agreement shows little, and RPBE has no dispersion, so it binds large fragments too weakly. A star marks what is adsorbed. Each fragment is alone in its cell on a clean face, where a film that grows is crowded and rough. Energies are electronic, with no zero-point energy unless they say so. The slab is Rh72, with its lowest 36 atoms held, in a cell of 1.07 nm² by 25 Å, with a dipole correction. Its k-mesh is 2×2 shifted for structures and 3×3 for energies, which are extrapolated from a Gaussian smearing of 0.2 eV. Each energy had a search for lower electronic states. rev-vdW-DF2's also tested for a magnet, and the other methods have spin only where it found one. Wavenumbers are with the slab held still, so by the reduced mass the stretch of a bond to one of its atoms is too low, by up to about half where that atom is much the lighter. Reactants and products are each at their lowest found, and apart, from runs that aren't among those timed here. Atoms count as bonded within 1.22 times the sum of their covalent radii plus 0.1 Å, and hollows of different stacking aren't told apart.", "search": "The learned potential PET-MAD began 18 scans and 40 guesses with the bonds half made, and refined the lowest, which it also tried at 24 other places. Another learned potential climbed from 32 copies of the lowest tops. DFT tried 2 of the lowest paths, and a lower one may exist. Moves between sites and conformers are taken to be faster than the step. One calculator jumped between all these structures, which is the likely cause of any warning on its trajectory's energy.", "known_errors": ["Against 15 barriers of small molecules on Ru, Rh, Ir and NiAl, derived from measurements (three are those of functionals that match molecular beams, one of them RPBE), the mean absolute error was 0.41 eV (46% of the mean size) in rev-vdW-DF2, 0.50 (55%) in r²SCAN+rVV10, 0.35 (39%) in optB88-vdW and 0.16 (18%) in RPBE. On average rev-vdW-DF2 put the 7 from the gas 0.56 eV (77%) too low, the 5 splittings on the surface 0.29 eV (31%) too low and the 3 recombinations 0.28 eV (22%) too high. In rev-vdW-DF2, 29 differences between them of over 0.2 eV (0.87 on average) were 58% off, and 86% had the right sign. So rev-vdW-DF2 missed our pass mark (0.2 eV and 25%, with differences under 50% off and 85% right in sign). RPBE met it. Trends between faces are barely tested. No measured case had a halogen, a precursor or a large ligand, or was on Mo or a silicide.", "A random 162 steps were searched again on PET-MAD alone, about three times as hard and from another seed. In rev-vdW-DF2 its top was over 0.1 eV lower (about 14% of a typical barrier) in 24, and that much higher in 11. Only 10 of the lower ones were converged saddles that lead to the products, and those were at most 0.5 eV lower.", "As a test of the program alone, VASP made r²SCAN+rVV10 single points on the same structures for 1099 steps of smaller fragments without spin. Its barriers differed from our DFT code's by a mean 0.004 eV (0.6% of their mean size), and by at most 0.03."], "outcome": "The top is a saddle that was converged on DFT's forces, with a negative curvature along its mode. DFT relaxations from its two sides gave the structures before and after it. Those could stop at 0.05 eV/Å, so either may be a shelf and no true minimum.", "top_above_the_reactants_eV": {"rev-vdW-DF2": 0.51, "r²SCAN+rVV10": 0.61, "optB88-vdW": 0.55, "RPBE": 0.19, "range": "0.42 eV, 90% of their mean size (0.10 eV without RPBE)"}, "reaction_energy_eV": {"rev-vdW-DF2": -0.79, "r²SCAN+rVV10": -0.77, "optB88-vdW": -0.77, "RPBE": -1.14, "range": "0.37 eV, 43% of their mean size (0.02 eV without RPBE)", "signs": "agree"}, "rates": {"about": "By transition-state theory, at kT/h over the highest in free energy of the top and the two sides, with no tunnelling, diffusion or count of equivalent paths. Where two fragments meet, a constant is per site, and is to be multiplied by both coverages. The adsorbate's atoms vibrate harmonically on a rigid slab, with imaginary modes and those under 50 cm⁻¹ raised to that, which understates the entropy of what is loosely bound.", "°C": [200, 300, 400], "forward": {"rev-vdW-DF2_zero_point_change_to_the_top_eV": -0.08, "rev-vdW-DF2_prefactor_over_the_top_at_300_°C_per_s": "5.2e+13", "log10_rate_constant_per_s": {"rev-vdW-DF2": [9.1, 10.0, 10.6], "r²SCAN+rVV10": [8.0, 9.1, 9.9], "optB88-vdW": [8.6, 9.6, 10.3], "RPBE": [12.5, 12.8, 13.0], "range": [4.5, 3.7, 3.1], "range_without_RPBE": [1.1, 0.9, 0.7]}}, "backward": {"rev-vdW-DF2_zero_point_change_to_the_top_eV": 0.01, "rev-vdW-DF2_prefactor_over_the_top_at_300_°C_per_s": "3.7e+12", "log10_rate_constant_per_s": {"rev-vdW-DF2": [-1.3, 1.1, 2.8], "r²SCAN+rVV10": [-2.2, 0.4, 2.2], "optB88-vdW": [-1.6, 0.9, 2.6], "RPBE": [-1.7, 0.8, 2.6], "range": [0.9, 0.7, 0.6], "range_without_RPBE": [0.9, 0.7, 0.6]}}}, "in_rev-vdW-DF2": {"apart": {"CC(O)CHCO*": "C to 3 Rh; O to 2 Rh; C to 1 Rh; O to 1 Rh", "CHC(C)O*": "C to 3 Rh; C to 2 Rh", "CO*": "C to 2 Rh"}, "along_the_path": {"before": {"eV_against_the_top_on_the_structures_mesh": -0.07, "parting_C4–C6_Å": 1.51, "bonded": "C to 3 Rh; C to 2 Rh; C to 1 Rh"}, "top": {"eV_against_the_top_on_the_structures_mesh": 0.0, "parting_C4–C6_Å": 1.73, "bonded": "C to 3 Rh; C to 2 Rh; C to 1 Rh"}, "after": {"eV_against_the_top_on_the_structures_mesh": -1.2, "parting_C4–C6_Å": 2.92, "bonded": "C to 3 Rh; C to 2 Rh (×2)"}}, "at_the_top": {"bonds_to_the_slab_Å": {"C1–Rh(s)": [1.95, 2.0, 2.01], "C4–Rh(s)": [2.12, 2.21], "C6–Rh(s)": [1.87]}, "own_bonds_Å": {"C1–C2": 1.49, "C2–O3": 1.22, "C2–C4": 1.5, "C4–H5": 1.1, "C4–C6": 1.73, "C6–O7": 1.18}, "bader_charge_e": -0.69, "bader_charges_e": {"C1": -0.35, "C2": 0.99, "O3": -1.06, "C4": -0.25, "H5": 0.1, "C6": 0.94, "O7": -1.06}, "work_function_eV": {"clean": 5.15, "with_it": 5.72}, "d_band_centre_of_the_bonded_atoms_when_clean_eV": -1.76, "largest_move_of_a_slab_atom_Å": 0.15, "wavenumbers_cm-1": "368i 49 81 134 187 283 332 383 393 431 537 588 612 689 893 906 1070 1109 1606 1841 2964", "structure_Å": "C1 0.00 0.00 0.12; C2 -0.61 -0.22 1.47; O3 -0.58 0.62 2.36; C4 -1.33 -1.52 1.58; H5 -1.93 -1.64 2.50; C6 -0.14 -2.74 1.91; O7 0.46 -2.89 2.91; Rh(s) -1.33 0.49 -1.31; Rh(s) 0.78 -1.22 -1.26; Rh(s) 1.16 1.37 -0.63; Rh(s) -0.62 -3.03 0.12; Rh(s) -2.79 -1.30 0.06"}}, "run_times": ["a search for a fragment's poses with the learned potential PET-MAD (79 atoms): 618 s on 16 vCPUs (AMD EPYC).", "a search for a step's saddles with the learned potential PET-MAD (79 atoms): 939 s on 16 vCPUs (AMD EPYC).", "rev-vdW-DF2 search for a saddle and its ends in our DFT code, with the learned potential PET-MAD choosing the steps (79 atoms): 597 s on 16 vCPUs (AMD EPYC).", "rev-vdW-DF2 relaxation of a slab in our DFT code (72 atoms): 34 s on 16 vCPUs (AMD EPYC).", "rev-vdW-DF2 single point on a slab in our DFT code, with a search for lower electronic states, 3 runs (72 to 79 atoms): 25 to 698 s each on 16 vCPUs (AMD EPYC, Intel Xeon).", "r²SCAN+rVV10 single point on a slab in our DFT code, with a search for lower electronic states, 2 runs (72 to 79 atoms): 122 to 395 s each on 16 vCPUs (AMD EPYC, Intel Xeon).", "optB88-vdW single point on a slab in our DFT code, with a search for lower electronic states, 2 runs (72 to 79 atoms): 38 to 45 s each on 16 vCPUs (AMD EPYC).", "RPBE single point on a slab in our DFT code, with a search for lower electronic states, 2 runs (72 to 79 atoms): 29 to 116 s each on 16 vCPUs (AMD EPYC, Intel Xeon).", "searches for saddles and their ends with a learned potential, and not DFT (79 atoms): 21 s on one shared H100.", "rev-vdW-DF2 force constants of an adsorbate by finite differences in our DFT code, 2 runs (79 atoms): 440 to 828 s each on 16 vCPUs (AMD EPYC, Intel Xeon)."]}